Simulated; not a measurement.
{"formula": "Rb3Na3CdBr8", "space_group": "R-3m", "property": "effective masses", "method": {"name": "r²SCAN+rVV10 without spin–orbit coupling or phonons, as the bare bands' conductivity masses, averaged over each edge's carriers at 300 K", "program": "The DFT code and BoltzTraP2 26.3.1", "known_error": "We have no test on bands as narrow as its holes', whose masses depend strongly on the functional, and whose real carriers often hop as small polarons, while in our tests the electrons' masses of 12 semiconductors were 8% off HSE06's."}, "notes": ["A carrier's mass is the harmonic mean over directions.", "The distance to the next band is the least at one k-point, among the states within 0.1 eV of the edge.", "Coordinates of k are in the reciprocal axes of the conventional cell.", "The remaining notes are on the crystal's structure and ground state.", "The gap of a halide in r²SCAN+rVV10 is typically 25 to 35% too narrow, by our tests."], "caution": "Some of these results are doubtful; see the notes after them.", "values": {"electron_mass_mₑ": 0.48, "electron_masses_by_direction_mₑ": {"in the ab plane": 0.46, "along c": 0.52}, "electron_density_of_states_mass_mₑ": 0.46, "effective_density_of_conduction_states_at_300_K_per_cm3": 7.9e+18, "conduction_bottom_at": "Γ", "distance_to_the_next_conduction_band_eV": 1.55, "hole_mass_mₑ": 4.4, "hole_masses_by_direction_mₑ": {"in the ab plane": 3.3, "along c": 13}, "hole_density_of_states_mass_mₑ": 9.1, "effective_density_of_valence_states_at_300_K_per_cm3": 6.9e+20, "valence_top_at": "zone-boundary point k = (0, 0.5, 1)", "distance_to_the_next_valence_band_eV": 0.0}, "structure": {"cell": {"a": 8.608, "c": 23.338}, "sites": [["Rb", "9d", 0.5, 0, 0.5], ["Na", "9e", 0.5, 0, 0], ["Cd", "3a", 0, 0, 0], ["Br", "6c", 0, 0, 0.2635], ["Br", "18h", 0.1577, 0.8423, 0.0664]], "relaxed_in": "r²SCAN+rVV10", "starting_structure": "a calculated one from the Alexandria database"}, "ground_state": {"method": "r²SCAN+rVV10", "program": "dft", "energy_above_hull_meV_per_atom": 42, "magnetic_order": "none"}, "notes_on_the_results": {"notes": ["With spin–orbit coupling the valence top is at Γ, so the holes' masses may differ from these."]}, "run_times": {"this_property": ["r²SCAN+rVV10 single point with band energies, 5 runs (15 atoms, 25 k-points): from 6 s (bands at 19 k-points) to 47 s (bands at 320 k-points) on 16 vCPUs (Intel Xeon), summing to 2.2 min.", "BoltzTraP2, band interpolation and Boltzmann transport (15 atoms, 11 bands, 248 irreducible k-points): 3 s on 4 vCPUs (AMD EPYC).", "Together these used 36 vCPU-minutes."]}}